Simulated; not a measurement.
{"material": "amorphous Ba₀.₆Al₀.₄O₁.₂ on 4H-SiC", "family": "amorphous insulators on GaN and silicon carbide", "design": {"channel": "4H-SiC", "host": "Ba", "guest": "Al", "share": 0.4, "nitrogen": 0}, "what": "one cell of amorphous Ba₀.₆Al₀.₄O₁.₂", "formula": "Al18Ba27O54", "method": "Quenched from the melt with the learned potential PET-MAD, which also gave the vibrations, and relaxed with its cell in r²SCAN (our DFT code). The gap with vibrations is from one snapshot, so its difference from the gap at rest is noisy. A gap is at Γ. It passes over one filled level for every 20 anions, and up to as many empty ones that are spread over fewer than ten atoms. Our DFT code is version 0.2.0, and VASP is version 6.6.1, in our patched build r10. PET-MAD gives forces in two ways, as the gradient of its energy and by a quicker direct prediction, which needn't agree with it. This cell was quenched with the gradient, and the glasses in the method's own check against measurements with the direct forces. The optical permittivity is from r²SCAN in VASP.", "check_against_measurements": {"summary": "Barriers for holes were compared with 18 photoemission values from three groups, mostly of simple oxides on GaN. A change of insulator within one group's values was 0.63 eV off, against 1.03 eV for predicting no change, but among the metal oxides alone it was hardly better than predicting no change. Barriers for electrons failed the same check (1.6 eV off, no better than no change), and oxynitrides, the interface's own dipole and the other properties are unchecked.", "properties": {"barrier for holes": {"bar": "missed, with an error in a change of 0.63 eV, where 0.5 was allowed and predicting no change gives 1.03", "least_change_taken_as_resolved": "0.65 eV"}}, "failed": {"barrier for electrons": "an error in a change of 1.63 eV, against a bar of 0.50 and 1.60 for predicting no change"}}, "known_limit": "Against 12 measured cases on GaN and SiC, ten of this method's conduction edges were within about 0.8 eV, as often high as low. MgO's was about 3 eV too low, and that of an oxide of Al and Ti 1.5 eV too high. So a change in the barrier for electrons between insulators was no better than predicting none.", "caveats": ["By our own rule, a cell is partly crystallised if its cations' strongest Bragg peak is over half a perfect crystal's. Glassy ones have 0.15 to 0.4 of it, and some lie between.", "The hybrid's gaps of these glasses can miss those of real films by about 2 eV either way. Silica's is 9.9 eV against a measured 8.9 (Afanas'ev and Stesmans, 2000), and MgO's barriers on GaN are 2.3 eV for holes and 0.1 for electrons, against a measured 1.2 and 2.8 (Supardan and colleagues, 2019)."], "quench_ps": 13.8, "partly_crystallised": false, "density_g_cm3": 4.59, "optical_permittivity_zz": 3.141, "gap_ev": {"r2scan": 3.196, "hse06": 4.099, "dielectric_dependent_pbe0": 5.399, "dielectric_dependent_pbe0_with_vibrations": 5.263}, "cations": {"Al": {"anions_around": 4.0, "median_bond_angstrom": 1.768}, "Ba": {"anions_around": 5.556, "median_bond_angstrom": 2.726}}, "largest_force_left_ev_angstrom": 0.041, "structure_from_learned_potential": {"lattice_angstrom": [[12.289, 0.0, 0.0], [0.0, 12.289, 0.0], [0.0, 0.0, 12.289]], "sites_fractional": [["O", 0.3873, 0.6764, 0.9018], ["Al", 0.9051, 0.886, 0.9787], ["Al", 0.0045, 0.9895, 0.5341], ["O", 0.7985, 0.7974, 0.9387], ["O", 0.9714, 0.8329, 0.0942], ["Ba", 0.2721, 0.028, 0.6058], ["O", 0.6827, 0.6552, 0.517], ["Al", 0.4423, 0.8079, 0.5951], ["Ba", 0.2113, 0.2337, 0.0402], ["O", 0.8969, 0.6168, 0.5607], ["Ba", 0.8601, 0.7144, 0.383], ["O", 0.0134, 0.1627, 0.097], ["Ba", 0.8885, 0.6216, 0.0273], ["O", 0.4234, 0.3122, 0.6376], ["O", 0.9514, 0.5131, 0.8328], ["Al", 0.1737, 0.3633, 0.3649], ["O", 0.1689, 0.2613, 0.2639], ["O", 0.6013, 0.1208, 0.8289], ["Ba", 0.4059, 0.4818, 0.2092], ["O", 0.1228, 0.9341, 0.4714], ["Ba", 0.6916, 0.4759, 0.2322], ["Al", 0.5021, 0.6578, 0.8169], ["O", 0.5072, 0.568, 0.3872], ["O", 0.6983, 0.1391, 0.5085], ["Ba", 0.9395, 0.7824, 0.6875], ["O", 0.5195, 0.0135, 0.171], ["O", 0.011, 0.126, 0.4877], ["O", 0.3039, 0.4358, 0.0301], ["Ba", 0.6632, 0.1553, 0.3038], ["Ba", 0.1668, 0.8821, 0.0347], ["Al", 0.384, 0.7165, 0.0389], ["Ba", 0.529, 0.1431, 0.617], ["O", 0.4806, 0.6625, 0.1251], ["O", 0.6656, 0.7397, 0.3057], ["O", 0.3041, 0.8195, 0.5561], ["O", 0.0685, 0.3458, 0.4658], ["O", 0.261, 0.465, 0.6279], ["Al", 0.7194, 0.7748, 0.8179], ["O", 0.0793, 0.5043, 0.039], ["O", 0.7719, 0.4558, 0.0502], ["O", 0.036, 0.9898, 0.6741], ["Ba", 0.5359, 0.4876, 0.5942], ["Al", 0.9472, 0.1322, 0.9777], ["O", 0.1088, 0.3366, 0.8687], ["Ba", 0.6857, 0.9139, 0.5324], ["Ba", 0.0793, 0.0767, 0.2814], ["Al", 0.0143, 0.2472, 0.8121], ["O", 0.0556, 0.1138, 0.8699], ["Ba", 0.0483, 0.4996, 0.6295], ["Ba", 0.3749, 0.1935, 0.3025], ["O", 0.2076, 0.7521, 0.363], ["Al", 0.1739, 0.8017, 0.4915], ["O", 0.7427, 0.8836, 0.7288], ["O", 0.4071, 0.0627, 0.4453], ["Ba", 0.0944, 0.6502, 0.2275], ["Ba", 0.574, 0.1919, 0.0222], ["O", 0.7939, 0.3061, 0.3024], ["O", 0.8576, 0.0224, 0.978], ["O", 0.1864, 0.4942, 0.3113], ["O", 0.1839, 0.5531, 0.8653], ["Ba", 0.9445, 0.3673, 0.1727], ["Al", 0.0733, 0.234, 0.5585], ["O", 0.7366, 0.453, 0.6237], ["Ba", 0.3525, 0.4199, 0.8189], ["O", 0.3038, 0.3508, 0.4318], ["Al", 0.2979, 0.3357, 0.575], ["O", 0.389, 0.8637, 0.0503], ["Ba", 0.8306, 0.3016, 0.5041], ["Al", 0.2175, 0.5461, 0.0077], ["Ba", 0.303, 0.5874, 0.4624], ["Al", 0.7688, 0.5928, 0.6144], ["Al", 0.3932, 0.0031, 0.1025], ["Al", 0.5882, 0.6827, 0.4115], ["O", 0.5878, 0.7606, 0.8691], ["O", 0.8929, 0.2381, 0.8928], ["O", 0.7597, 0.6562, 0.7456], ["Ba", 0.6218, 0.8092, 0.1173], ["Al", 0.0674, 0.4709, 0.8959], ["O", 0.2209, 0.942, 0.8173], ["O", 0.8925, 0.907, 0.5083], ["Ba", 0.7871, 0.0782, 0.7713], ["O", 0.5096, 0.788, 0.4709], ["O", 0.5379, 0.5207, 0.8052], ["O", 0.2473, 0.6723, 0.0709], ["O", 0.5357, 0.3029, 0.2097], ["Al", 0.086, 0.9856, 0.8061], ["Ba", 0.2393, 0.73, 0.7585], ["O", 0.0108, 0.8854, 0.8776], ["O", 0.2072, 0.2271, 0.6035], ["O", 0.4784, 0.9325, 0.6518], ["Ba", 0.3787, 0.8882, 0.3364], ["O", 0.9892, 0.2644, 0.6732], ["O", 0.448, 0.6955, 0.6847], ["Ba", 0.4737, 0.9516, 0.8525], ["Ba", 0.7501, 0.4404, 0.8445], ["O", 0.1164, 0.7087, 0.5823], ["O", 0.3891, 0.1058, 0.0032], ["O", 0.272, 0.0174, 0.1819], ["O", 0.898, 0.5741, 0.2365]]}, "structure_after_r2scan": {"lattice_angstrom": [[12.916, -0.342, 0.138], [-0.342, 11.822, 0.056], [0.138, 0.056, 11.993]], "sites_fractional": [["O", 0.3885, 0.6678, 0.9157], ["Al", 0.9042, 0.872, 0.9852], ["Al", 0.0075, 0.9813, 0.5366], ["O", 0.8003, 0.7782, 0.9423], ["O", 0.9652, 0.8194, 0.1037], ["Ba", 0.2931, 0.0458, 0.6292], ["O", 0.6849, 0.6444, 0.5102], ["Al", 0.4509, 0.8192, 0.5994], ["Ba", 0.2055, 0.2413, 0.05], ["O", 0.8905, 0.5918, 0.5544], ["Ba", 0.8544, 0.7042, 0.3703], ["O", 0.0166, 0.1465, 0.1063], ["Ba", 0.8858, 0.6075, 0.0339], ["O", 0.4003, 0.2878, 0.6398], ["O", 0.9574, 0.5131, 0.8316], ["Al", 0.1773, 0.3645, 0.3621], ["O", 0.1733, 0.2566, 0.2637], ["O", 0.6319, 0.1536, 0.8216], ["Ba", 0.3989, 0.5049, 0.2065], ["O", 0.137, 0.9487, 0.4988], ["Ba", 0.6785, 0.4616, 0.2412], ["Al", 0.4969, 0.6492, 0.8278], ["O", 0.504, 0.5677, 0.3911], ["O", 0.7198, 0.1171, 0.515], ["Ba", 0.944, 0.7583, 0.6923], ["O", 0.5119, 0.006, 0.1462], ["O", 0.003, 0.1205, 0.4824], ["O", 0.2905, 0.4477, 0.0376], ["Ba", 0.6401, 0.1232, 0.3008], ["Ba", 0.1584, 0.896, 0.0318], ["Al", 0.3685, 0.743, 0.0384], ["Ba", 0.5518, 0.1573, 0.6103], ["O", 0.4476, 0.7172, 0.1499], ["O", 0.6667, 0.7402, 0.2995], ["O", 0.3192, 0.8283, 0.556], ["O", 0.0718, 0.3482, 0.4629], ["O", 0.2631, 0.4647, 0.6297], ["Al", 0.7197, 0.7581, 0.8234], ["O", 0.0764, 0.5069, 0.0425], ["O", 0.7529, 0.4317, 0.0449], ["O", 0.9982, 0.9858, 0.6817], ["Ba", 0.5286, 0.4785, 0.6018], ["Al", 0.9512, 0.1223, 0.9853], ["O", 0.1123, 0.3432, 0.864], ["Ba", 0.7099, 0.9042, 0.5353], ["Ba", 0.0895, 0.062, 0.2874], ["Al", 0.0182, 0.248, 0.8155], ["O", 0.0504, 0.1106, 0.872], ["Ba", 0.0581, 0.5019, 0.6236], ["Ba", 0.3777, 0.2046, 0.2933], ["O", 0.2122, 0.7682, 0.3654], ["Al", 0.1876, 0.8139, 0.5005], ["O", 0.7293, 0.8838, 0.7443], ["O", 0.471, 0.0817, 0.4161], ["Ba", 0.092, 0.6474, 0.2386], ["Ba", 0.5556, 0.2683, 0.9947], ["O", 0.77, 0.2899, 0.2968], ["O", 0.8599, 0.01, 0.9817], ["O", 0.2002, 0.5025, 0.3111], ["O", 0.1812, 0.5651, 0.8654], ["Ba", 0.9163, 0.3448, 0.1597], ["Al", 0.0652, 0.2304, 0.5569], ["O", 0.7183, 0.4311, 0.618], ["Ba", 0.3312, 0.4126, 0.8233], ["O", 0.2989, 0.3505, 0.4308], ["Al", 0.2882, 0.3301, 0.5758], ["O", 0.3681, 0.8896, 0.0058], ["Ba", 0.835, 0.2952, 0.49], ["Al", 0.2105, 0.5577, 0.0109], ["Ba", 0.3105, 0.5973, 0.4665], ["Al", 0.7634, 0.5748, 0.606], ["Al", 0.39, 0.0205, 0.0815], ["Al", 0.5905, 0.6835, 0.4126], ["O", 0.5949, 0.7405, 0.8843], ["O", 0.9071, 0.2419, 0.9093], ["O", 0.7573, 0.6431, 0.7397], ["Ba", 0.6219, 0.8134, 0.1106], ["Al", 0.0682, 0.4774, 0.8963], ["O", 0.1985, 0.9501, 0.7995], ["O", 0.9122, 0.8813, 0.4946], ["Ba", 0.8061, 0.0838, 0.7662], ["O", 0.523, 0.7941, 0.4767], ["O", 0.5178, 0.5052, 0.8123], ["O", 0.236, 0.6923, 0.0703], ["O", 0.5222, 0.3267, 0.1976], ["Al", 0.0695, 0.981, 0.8012], ["Ba", 0.255, 0.7443, 0.7674], ["O", 0.0064, 0.8716, 0.8826], ["O", 0.1902, 0.2216, 0.6048], ["O", 0.4809, 0.9489, 0.6629], ["Ba", 0.3963, 0.8854, 0.3216], ["O", 0.9842, 0.2621, 0.6756], ["O", 0.4545, 0.7027, 0.694], ["Ba", 0.535, 0.9606, 0.8578], ["Ba", 0.7711, 0.4117, 0.8347], ["O", 0.1281, 0.7131, 0.5936], ["O", 0.3897, 0.1439, 0.9987], ["O", 0.28, 0.0235, 0.1763], ["O", 0.8988, 0.5506, 0.2373]]}, "run_times": ["r²SCAN and HSE06 on the channel's crystal in our DFT code (8 atoms): 8 s on 16 vCPUs (Intel Xeon).", "melt and quench of the insulator on the channel with PET-MAD, 10 runs (279 atoms): 486 to 1,387 s each on 16 vCPUs (AMD EPYC, Intel Xeon).", "r²SCAN relaxation of the stack in our DFT code, 10 runs (375 atoms): 350 to 1,085 s each on 16 vCPUs (Intel Xeon).", "melt, quench and vibrations of the glass with PET-MAD, on its energy's gradient, 6 runs (99 atoms): 3,302 to 3,413 s each on 4 vCPUs (AMD EPYC).", "r²SCAN relaxation of the glass in our DFT code, 6 runs (99 atoms): 122 to 548 s each on 16 vCPUs (AMD EPYC).", "levels of the glass in our DFT code, once with HSE06 and twice with dielectric-dependent PBE0, 6 runs (99 atoms): 200 to 406 s each on 16 vCPUs (AMD EPYC)."]}